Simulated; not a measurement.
{"material": "amorphous In₅₁Zn₂₂Sn₁₈Hf₉ oxide", "family": "amorphous oxide semiconductors", "design": {"base": "In", "second": "Sn", "second_percent": 18, "third": "Hf", "third_percent": 9, "fourth": "Zn", "fourth_percent": 22}, "nominal_atomic_percent": {"Hf": 3.56, "In": 20.2, "O": 60.4, "Sn": 7.13, "Zn": 8.71}, "method": "One cell of this glass, which learned potentials quenched from the melt and DFT then relaxed. One cell's values scatter about the glass's. Springs kept the hot anions from pairing. So fast a quench leaves more disorder than a real glass has, and the composition may really crystallise or unmix. VASP then calculated the cells in r²SCAN+rVV10 at one k-point, without spin. A cell counts as relaxed if no force is over 0.15 eV/Å. A learned potential proposes how the ions follow a strain or a field, and directions in which it slides are pinned. That can leave one cell's modulus a fifth too high. The moduli are Voigt's averages, an upper bound. Neighbours are counted within 1.32 times the cation's usual distance to its three nearest anions, and their means are over the cations. The mean bond length averages each kind of bond's median. The formation energy is from the elements' crystals and molecules, whose runs had their own cutoff and k-meshes, with no correction. The electrons' responses are plain r²SCAN's. The spectrum is of independent electrons on a finer mesh, with the empty bands raised by HSE06's shift. Tauc's line is fitted where α is 30,000 to 200,000 per cm, and no gap is given where it ends well below the cells' lowest transitions. The index is at 633 nm, from ε∞ in a finite field, with that spectrum's dispersion.", "check_against_measurements": {"summary": "Against measurements on dense films and bulk glasses of oxides and oxynitrides, this method's mean error, and its root-mean-square error in a change, were: density 1% low and 5% (45 cases); Young's modulus 18% low and 21% (29 cases); index 1% high and 3% (34 cases); dielectric constant κ 3% low and 37% (76 cases); Tauc gap 13% low and 23% (31 cases, and 1 with no value). Over amorphous materials of all sorts, they were 1% high and 2% for 50 bond lengths, and 1% high and 13% for 53 coordination numbers. No formation energy or thermal conductivity was compared.", "properties": {"density": {"bar": "met", "least_change_taken_as_resolved": "12%"}, "Young's modulus": {"bar": "missed, with an error in a change of 21% (23% among films), against a bar of 11% and 64% for predicting no change", "least_change_taken_as_resolved": "26%"}, "refractive index": {"bar": "missed, with an error in a change of 4.1% among films, against a bar of 3.5% and 19% for predicting no change", "least_change_taken_as_resolved": "7%"}, "dielectric constant κ": {"bar": "missed, with an error in a change of 37% (45% among films), against a bar of 15% and 90% for predicting no change", "least_change_taken_as_resolved": "57%"}, "mean bond length": {"bar": "missed, with an error in a change of 2.7% among films, against a bar of 2% and 22% for predicting no change", "least_change_taken_as_resolved": "4%"}, "mean coordination number": {"bar": "missed, with an error in a change of 13% (15% among films), against a bar of 10% and 69% for predicting no change", "least_change_taken_as_resolved": "17%"}}}, "atoms_in_the_cell": {"Hf": 3, "In": 20, "O": 59, "Sn": 7, "Zn": 9}, "density_g_per_cm3": 6.975, "youngs_modulus_gpa": 83.484, "mean_coordination": 5.462, "mean_bond_length_angstrom": 2.105, "formation_energy_ev_per_atom": -1.905, "bulk_modulus_gpa": 71.912, "shear_modulus_gpa": 31.949, "failures": [], "structure_from_the_learned_potential": {"cubic_cell_side_angstrom": 10.786, "positions_angstrom": {"Hf": [[3.571, 0.477, 2.074], [2.483, 5.973, 4.145], [2.905, 1.432, 6.637]], "In": [[9.19, 0.423, 5.18], [6.875, 0.108, 8.785], [7.074, 8.387, 5.658], [0.34, 0.797, 2.764], [1.251, 8.987, 5.025], [7.363, 8.614, 0.714], [9.62, 8.739, 7.846], [9.324, 3.455, 2.184], [0.797, 4.369, 6.938], [4.683, 5.874, 1.339], [7.228, 6.551, 8.397], [2.129, 10.308, 9.627], [1.822, 7.165, 9.274], [2.052, 3.494, 1.663], [6.773, 0.97, 2.25], [4.607, 8.471, 3.622], [4.726, 8.387, 10.091], [6.938, 3.691, 10.722], [4.969, 3.498, 3.783], [4.044, 5.197, 8.779]], "O": [[8.657, 1.991, 6.52], [6.459, 7.163, 10.205], [4.077, 3.261, 7.941], [8.66, 4.833, 3.839], [6.822, 2.077, 4.158], [4.899, 4.228, 10.569], [5.092, 9.452, 5.613], [0.721, 7.604, 3.316], [5.981, 1.975, 9.631], [5.992, 9.992, 10.48], [0.801, 5.454, 5.096], [4.847, 2.043, 2.12], [7.333, 4.383, 8.749], [7.784, 2.407, 1.268], [8.643, 1.225, 9.324], [9.664, 2.051, 3.851], [7.502, 9.128, 7.645], [10.155, 10.615, 6.947], [5.89, 7.715, 1.981], [5.206, 6.485, 7.659], [6.019, 1.072, 7.096], [1.095, 2.289, 6.717], [0.624, 8.822, 9.102], [2.357, 10.391, 6.184], [0.935, 7.071, 0.457], [10.494, 10.071, 4.022], [8.944, 4.693, 0.411], [2.564, 9.772, 3.182], [3.297, 8.709, 8.586], [4.16, 1.768, 5.067], [2.053, 5.563, 8.056], [0.437, 0.812, 9.496], [10.598, 7.876, 6.168], [2.35, 3.527, 10.389], [3.126, 9.327, 0.561], [3.271, 7.164, 2.529], [0.377, 4.531, 2.227], [7.468, 10.252, 4.719], [8.317, 10.426, 1.643], [6.391, 4.007, 5.893], [9.408, 6.747, 8.939], [10.498, 1.915, 1.029], [8.533, 7.542, 4.078], [6.123, 4.823, 2.468], [10.536, 3.445, 8.703], [7.98, 6.705, 6.474], [2.941, 7.657, 5.231], [2.145, 1.747, 2.81], [9.529, 4.575, 6.401], [3.613, 6.59, 10.371], [5.816, 7.027, 4.606], [0.375, 10.007, 1.227], [3.758, 4.824, 5.136], [9.102, 7.551, 1.392], [3.366, 4.639, 2.651], [8.885, 9.4, 9.966], [3.074, 1.048, 0.235], [5.263, 10.477, 3.097], [3.298, 0.86, 8.492]], "Sn": [[5.787, 0.539, 5.182], [1.777, 8.41, 1.779], [9.611, 0.248, 0.1], [10.107, 1.587, 7.904], [9.63, 6.301, 5.282], [8.2, 3.455, 5.237], [4.02, 2.344, 9.817]], "Zn": [[5.325, 5.687, 5.918], [3.66, 8.817, 6.726], [9.671, 8.613, 2.918], [10.245, 5.957, 1.339], [0.686, 2.645, 10.219], [6.151, 3.013, 7.642], [7.108, 6.347, 3.206], [9.261, 4.797, 9.232], [10.038, 7.884, 10.451]]}}, "structure_relaxed_by_dft": {"cubic_cell_side_angstrom": 10.734, "positions_angstrom": {"Hf": [[3.547, 0.461, 2.068], [2.423, 5.902, 4.044], [2.95, 1.445, 6.619]], "In": [[9.13, 0.414, 5.176], [6.818, 0.118, 8.746], [7.023, 8.314, 5.623], [0.382, 0.807, 2.79], [1.258, 8.944, 5.021], [7.316, 8.564, 0.709], [9.543, 8.69, 7.815], [9.336, 3.444, 2.178], [0.793, 4.331, 6.888], [4.68, 5.859, 1.282], [7.173, 6.487, 8.36], [2.083, 10.276, 9.586], [1.765, 7.134, 9.213], [2.102, 3.452, 1.615], [6.752, 0.932, 2.214], [4.571, 8.384, 3.614], [4.673, 8.374, 10.049], [6.897, 3.693, 0.044], [4.976, 3.462, 3.72], [3.993, 5.172, 8.722]], "O": [[8.558, 1.97, 6.518], [6.389, 7.128, 10.151], [4.045, 3.232, 7.866], [8.627, 4.826, 3.782], [6.804, 2.046, 4.105], [4.872, 4.224, 10.492], [5.073, 9.357, 5.577], [0.687, 7.54, 3.297], [5.959, 1.966, 9.615], [5.947, 9.971, 10.481], [0.786, 5.427, 5.073], [4.86, 2.02, 2.042], [7.295, 4.358, 8.766], [7.86, 2.289, 1.201], [8.581, 1.243, 9.279], [9.63, 2.085, 3.885], [7.436, 9.102, 7.608], [10.11, 10.556, 6.925], [5.85, 7.662, 1.965], [5.16, 6.462, 7.592], [5.895, 1.052, 7.06], [1.113, 2.256, 6.691], [0.587, 8.804, 9.067], [2.387, 10.345, 6.17], [0.916, 7.05, 0.454], [10.457, 10.044, 4.029], [8.933, 4.689, 0.476], [2.522, 9.736, 3.186], [3.252, 8.673, 8.547], [4.141, 1.742, 4.983], [2.03, 5.559, 7.975], [0.406, 0.825, 9.465], [10.571, 7.836, 6.164], [2.353, 3.592, 10.281], [3.112, 9.35, 0.584], [3.227, 7.122, 2.47], [0.485, 4.536, 2.294], [7.43, 10.181, 4.692], [8.327, 10.327, 1.725], [6.366, 3.975, 5.832], [9.35, 6.723, 8.925], [10.526, 1.939, 1.058], [8.496, 7.531, 4.069], [6.186, 4.732, 2.294], [10.481, 3.444, 8.649], [7.98, 6.687, 6.472], [2.936, 7.58, 5.156], [2.177, 1.763, 2.853], [9.475, 4.533, 6.34], [3.561, 6.577, 10.302], [5.808, 6.918, 4.54], [0.364, 9.971, 1.238], [3.698, 4.749, 5.064], [9.022, 7.499, 1.413], [3.424, 4.612, 2.584], [8.803, 9.393, 9.953], [2.959, 1.14, 0.278], [5.228, 10.402, 3.079], [3.284, 0.85, 8.489]], "Sn": [[5.748, 0.509, 5.141], [1.74, 8.386, 1.772], [9.534, 0.307, 0.135], [10.044, 1.585, 7.868], [9.599, 6.283, 5.244], [8.18, 3.42, 5.18], [4.006, 2.34, 9.77]], "Zn": [[5.244, 5.622, 5.865], [3.651, 8.711, 6.699], [9.543, 8.677, 2.887], [10.246, 5.969, 1.454], [0.722, 2.654, 10.141], [6.156, 3.002, 7.617], [7.124, 6.279, 3.135], [9.227, 4.776, 9.251], [9.964, 7.868, 10.434]]}}, "run_times": ["melt and quench on the learned potential PET-MAD-S 1.6 (with VASP's single points, to correct its pressure), 6 runs (98 to 101 atoms): 2,823 to 5,342 s each on 16 vCPUs (AMD EPYC).", "r²SCAN+rVV10 relaxation in VASP, 6 runs (98 to 101 atoms): 1,091 to 7,157 s each on 16 vCPUs (AMD EPYC, Intel Xeon).", "r²SCAN response to a field in VASP, 4 runs (98 to 101 atoms): 1,142 to 3,160 s each on 16 vCPUs (AMD EPYC, Intel Xeon).", "r²SCAN+rVV10 force constants in VASP, 4 runs (98 to 101 atoms): 1,228 to 2,718 s each on 16 vCPUs (AMD EPYC, Intel Xeon).", "r²SCAN+rVV10 elastic constants in VASP, 5 runs (98 to 101 atoms): 2,260 to 5,140 s each on 16 vCPUs (AMD EPYC, Intel Xeon).", "HSE06 levels in VASP, 4 runs (98 to 101 atoms): 257 to 545 s each on 16 vCPUs (AMD EPYC, Intel Xeon).", "r²SCAN optical spectrum in VASP, 4 runs (98 to 101 atoms): 1,442 to 3,052 s each on 16 vCPUs (AMD EPYC).", "r²SCAN+rVV10 elastic constants in VASP, with no result: 9,997 s on 16 vCPUs (AMD EPYC)."]}